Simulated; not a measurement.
{"formula": "Sc3Np(BO3)4", "space_group": "C2", "property": "refractive index and optical absorption", "method": {"name": "r²SCAN by independent particles, moved to HSE06's gap, without excitons, local fields, phonons or spin–orbit coupling", "program": "dft", "known_error": "We have no test on magnets, and in our tests on 54 other crystals with direct gaps over 1.2 eV, it missed the refractive index measured below the gap by 3% on average."}, "notes": ["In a magnet one shift for all transitions is crude, and those within an ion's own shell, which colour many such crystals, are missing. With Np, spin–orbit coupling could lower the edge by anything from almost nothing to about 1.2 eV, and no value from this spectrum is corrected for that. If p, d or f levels of Np form a band edge, spin–orbit coupling mixes them, which can brighten a weak or forbidden transition, though not one that parity forbids, and can shrink the spread between polarisations. r²SCAN misplaces the f levels of Np, so the transitions from or to them are unreliable.", "Spin–orbit coupling, which is left out, splits a partly filled f shell, and may change the gap and this spectrum markedly.", "The onsets share the error of HSE06's gap. We have no test on such magnets, and in our tests on four magnetic dioxides of actinides HSE06 missed the measured gap by 0.3 eV on average.", "Coordinates of k are in the reciprocal axes of the conventional cell.", "The remaining notes are on the crystal's structure and ground state.", "A partly filled 5f shell has several states in r²SCAN, and a calculation can end in one that is up to 0.1 eV per atom above the lowest, with another gap and another ranking of the magnetic orders. An order of the 5f electrons can distort a crystal far more here than it really does: in our tests it strained a cubic one by 3.5%.", "The ground state's moments on neptunium are the spins alone, without the orbital moments that spin–orbit coupling brings. The real moments on neptunium, and their order, may be quite different, or they may vanish.", "r²SCAN puts the filled 5f levels of neptunium too high and the empty ones too low, so the real gap may be much wider than r²SCAN's, as it was by 1.5 to 2 eV in our tests of three dioxides.", "With spin–orbit coupling a gap in r²SCAN is usually too narrow, so it needn't be nearer the real one than the gap without.", "r²SCAN can choose the wrong magnetic order, or give one to a crystal that really has none."], "caution": "The crystal's structure or ground state is in some doubt; see the notes after the results.", "structure": {"cell": {"a": 7.646, "b": 9.895, "c": 6.266, "beta": 111.34}, "sites": [["Sc", "2a", 0, 0, 0], ["Sc", "4c", 0.2278, 0.3184, 0.5538], ["Np", "2a", 0, 0.5339, 0], ["B", "2b", 0, 0.0459, 0.5], ["B", "2b", 0, 0.5949, 0.5], ["B", "4c", 0.2249, 0.2702, 0.051], ["O", "2b", 0, 0.1851, 0.5], ["O", "2b", 0, 0.4556, 0.5], ["O", "4c", 0.0691, 0.9758, 0.3574], ["O", "4c", 0.0817, 0.6608, 0.3667], ["O", "4c", 0.1692, 0.3365, 0.2079], ["O", "4c", 0.2129, 0.8487, 0.0886], ["O", "4c", 0.2153, 0.1328, 0.0235]], "relaxed_in": "r²SCAN", "starting_structure": "a calculated one from the Alexandria database"}, "values": {"refractive_index_at_long_wavelengths": 1.8, "electronic_permittivity": 3.25, "refractive_index_at_589_nm": 1.83, "refractive_index_at_589_nm_by_polarisation": {"at 45° from a": 1.78, "at 24° from c": 1.84, "along b": 1.85}, "birefringence_at_long_wavelengths": 0.068, "birefringence_at_589_nm": 0.072, "abbe_number": 49, "onset_of_direct_absorption_at_1_per_μm_eV": 4.02, "onset_above_band_gap_eV": 0.08, "onset_of_direct_absorption_at_10_per_μm_eV": 5.71, "direct_absorption_at_589_nm_per_μm": 0, "efficiency_of_an_ideal_solar_cell_0.5_μm_thick_by_direct_absorption_percent": 0.0}, "ground_state": {"method": "r²SCAN", "program": "dft", "energy_above_hull_meV_per_atom": 0, "magnetic_order": "ferromagnetic", "kind_of_order_is_decided_in_this_method": false}, "notes_on_the_results": {"notes": ["Every transition is moved up by 1.93 eV, which makes the least direct gap 3.94 eV, as in HSE06. That is also its band gap.", "The transition across r²SCAN's least direct gap, at the zone-boundary point k = (0.5, 0.5, −0.5), is forbidden or nearly so: its Kane energy 2|p|²/m is under 0.01 eV. No transition at that point up to 3.0 eV higher has a mean Kane energy of 1 eV.", "Some polarisation reaches 1 per μm at 3.94 eV, and at 4.07 eV all of them do, a spread of 0.12 eV. The first polarisation lies at 15° from c and the last at 40° from a, 87° apart. In between, the strongest absorption falls back to 1.2 per μm, at 4.00 eV.", "Up to 11 eV, the mean ε₂, smoothed by 0.1 eV, has peaks of 0.29 at 5.0 eV, 0.52 at 5.8 eV and 3.6 at 8.9 eV.", "The remaining notes are on the crystal's structure and ground state.", "The crystal's relaxation began in space group R32 with 20 atoms in the primitive cell, and didn't keep that symmetry.", "The magnetic order is undecided, since the lowest states are too close to rank with confidence.", "The gap depends on the order: in r²SCAN and on the same k-points, another state, with opposed spins and no net moment, has a gap that is 0.05 eV wider."]}, "run_times": {"this_property": ["HSE06 single point with band energies, 2 runs (20 atoms, 42 k-points, bands at 6 k-points, spin-polarised): 4.9 to 6.0 min each on 16 vCPUs.", "PBEsol+U single point, 2 runs (20 atoms, 12 k-points, spin-polarised): 9 to 18 s each on 4 vCPUs (Intel Xeon).", "PBEsol+U search for the lowest filling of the orbitals (20 atoms, 12 k-points, spin-polarised, light settings): 22 s on 4 vCPUs (Intel Xeon).", "r²SCAN single point with independent-particle optics, 2 runs (20 atoms, 200 k-points, spin-polarised): 1.8 min (1 k-point for the optics, 55 empty bands) and 14 min (79 empty bands, k·p interpolation between the k-points) on 16 vCPUs.", "Together these used 7.1 vCPU-hours."]}}